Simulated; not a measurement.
{"formula": "CsAg3VS4", "space_group": "P-43m", "property": "magnetic ground state among collinear orders", "method": {"name": "r²SCAN+rVV10", "program": "dft", "known_error": "On metals of V to Ni other than oxides and halides in our tests, it told rightly whether a magnet has a net moment or is an antiferromagnet in 82 of 96, made strong magnets' net moments 14% too large on average, and gave moments to 13 of 22 that have no magnetic order. Its competing phases and elements may have used any of our builds. Put on one zero, their energies agreed within 0.13 meV per atom in nine of ten, but about one magnetic run in fifty ended in another state."}, "notes": ["The moments are spins alone, and a site's is that within a sphere whose radius is about 0.4 of its atom's shortest bond.", "Plain r²SCAN's moments in the antiferromagnetic metals that we tested were about right where the measured ones are large, but 1 to 2 μB too high where those are about 2 μB or less. Plain r²SCAN also gives moments, small or large, to many metals that have no magnetic order."], "caution": "Some of these results are doubtful; see the notes after them.", "structure": {"cell": {"a": 6.256}, "sites": [["Cs", "1a", 0, 0, 0], ["Ag", "3c", 0, 0.5, 0.5], ["V", "1b", 0.5, 0.5, 0.5], ["S", "4e", 0.2942, 0.2942, 0.2942]], "relaxed_in": "r²SCAN+rVV10", "starting_structure": "a calculated one from the Open Quantum Materials Database"}, "values": {"magnetic_order": "antiferromagnetic", "kind_of_order_is_decided_in_this_method": false, "net_moment_μB_per_formula_unit": 0.0, "site_moments_μB": {"V": [0.9, -0.9]}, "list_of_orders_from_another_structure_or_filling": [{"order": "the ground state's order (spins opposed in 1/3 of the V–V pairs at 6.26 Å)", "energy_meV_per_magnetic_atom": -17.3}, {"order": "spins opposed in 2/3 of the V–V pairs at 6.26 Å", "energy_meV_per_magnetic_atom": -13.2}, {"order": "parallel spins", "energy_meV_per_magnetic_atom": 0}, {"order": "spins opposed in all of the V–V pairs at 6.26 Å", "energy_meV_per_magnetic_atom": 80}]}, "ground_state": {"method": "r²SCAN+rVV10", "program": "dft", "energy_above_hull_meV_per_atom": 104}, "notes_on_the_results": {"notes": ["By their coarse meshes of k-points, the list's energies can be several meV off.", "The runs in the list of orders had another structure, spin state or filling of the orbitals than the ground state, so their energies don't measure the coupling of its spins.", "The magnetic order is undecided, since the lowest states are too close to rank with confidence. One of them has a net moment of 1.0 μB per formula unit, and the values are for another. Spins are opposed in 1/3 of the V–V pairs at 6.26 Å and in 2/3 at 8.85 Å. The spins form alternating (100) layers, 6.3 Å apart. With its spins parallel, the net moment is 1.00 μB per formula unit, which counts the spin outside the spheres too.", "This is the lowest state found from nine collinear starts. The list's distances and energies, per V, are from rougher runs with fewer k-points, on the structure to which parallel spins first relaxed. With the two compared states relaxed and with the full k-points, this state lies 0.2 meV per V below parallel spins. The list leaves out the state without moments, which lies at +429.", "Parallel spins gain 25 meV per V on leaving the crystal's symmetry, under which the electrons share a degenerate level's orbitals equally. That comes from filling some of those orbitals rather than others, together with the distortion, and mostly from the filling if the atoms hardly move. The comparison of the orders allows for it.", "In its magnetic order, a distortion strains the crystal by up to 1.8%, which is averaged out in the structure that is given.", "The ground state's bands, in r²SCAN+rVV10, touch or overlap only slightly, and that functional can close a real gap."]}}